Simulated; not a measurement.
{"formula": "La2Zn5Al3", "space_group": "Ibam", "property": "optical response and colour of a metal", "method": {"name": "r²SCAN", "program": "dft", "known_error": "In our tests on 21 metals, its reflectance near 633 nm missed the measured one by 4 percentage points in the median, but by 19 to 28 in copper, TiN and AuAl₂, and in an earlier test by 38 in VN."}, "notes": ["The spectrum is that of independent particles, without local fields or spin–orbit coupling. The free electrons' damping isn't calculated, but taken as 0.1 eV. The transitions between bands are smeared by 0.1 eV, and their lifetimes, which would smooth peaks and dips, are left out.", "A reflectance is a flat surface's at normal incidence, and the colour is that of its mirror reflection in daylight. They and ε are means over polarisations. The film is free-standing and has that mean ε, and the sunlight is AM1.5G. The sphere is far smaller than the wavelength, and a value for a range is a mean over photon energy.", "r²SCAN misplaces the f levels of La, so the transitions from or to them are unreliable.", "The lowest plasmon is taken as the first energy at which ε₁ rises through zero with an ε₂ under 2, or under 5 if that zero is sharp. The strongest peak of energy loss can lie far higher. Over 8 eV ε₁ often grazes zero, so the plasmon can be many eV wide, and another zero could have counted. Its energy hasn't been tested against measurement."], "structure": {"cell": {"a": 10.59, "b": 12.24, "c": 6.114}, "sites": [["La", "8j", 0.2443, 0.1249, 0], ["Zn", "4a", 0, 0, 0.25], ["Zn", "8g", 0, 0.2605, 0.25], ["Zn", "8j", 0.1365, 0.3762, 0], ["Al", "4b", 0.5, 0, 0.25], ["Al", "8j", 0.126, 0.8705, 0]], "relaxed_in": "r²SCAN", "starting_structure": "a calculated one from the Alexandria database"}, "values": {"unscreened_plasma_energy_of_free_electrons_eV": 4.6, "least_unscreened_plasma_energy_over_polarisations_eV": 4.47, "polarisation_of_plasmon_and_onset": "none, as they are those of the mean ε", "lowest_plasmon_eV": 13.0, "interband_onset_eV": null, "reflectance_percent": {"450 nm": 57, "550 nm": 55, "633 nm": 55, "650 nm": 55}, "permittivity_at_633_nm": {"ε1": 0.34, "ε2": 22}, "interband_ε2": {"0.5 eV": 36, "0.75 eV": 21, "1 eV": 22, "1.25 eV": 25, "1.5 eV": 22, "2 eV": 22, "3 eV": 15, "5 eV": 8.1}, "colour_CIELAB": {"L*": 79, "a*": 1, "b*": -1, "C*": 1}, "sunlight_absorbed_by_an_opaque_piece_percent": 40, "daylight_through_a_10_nm_film_percent": 21, "width_of_hyperbolic_range_eV": 0.0, "absorption_of_a_small_sphere_in_water_um2_per_um3": {"400 to 700 nm": 14, "700 to 1350 nm": 6.0}, "mean_interband_ε2_from_800_to_2500_nm": 24}, "ground_state": {"method": "r²SCAN", "program": "dft", "energy_above_hull_meV_per_atom": 17, "magnetic_order": "none"}, "notes_on_the_results": {"notes": ["The free electrons' plasma energy is 4.60 eV (4.5 along a, 4.7 along b and 4.7 along c). The mean ε₁ first rises through zero at 1.56 eV, but with an ε₂ of 22 that is too damped to count as a plasmon. The lowest zero that is sharp, or has little loss, is the plasmon at 13.00 eV.", "The mean ε₂ of the transitions between bands is already over 1 at 0.3 eV, the lowest energy that is looked at, so no onset is given. A clear window, in which it stays under 1 just above the plasmon, is looked for only where the plasmon lies under 5 eV.", "At 633 nm, by axis, ε is −1.3 + 17i along a, 0.90 + 25i along b and 1.4 + 24i along c. Depending on the polarisation, it reflects 53% along a, 56% along b and 56% along c, a contrast of 4 points by the unrounded values.", "The absorption of a small sphere of it in water has no strong, clear peak between 0.5 and 5 eV, but rises to 63 μm² per μm³ by 5 eV. The sphere's plasmon needs ε₁ near −3.5 and a small ε₂.", "From 1.47 eV to 2.04 eV, ε₁ is negative for one polarisation and positive for another, and that is the widest of several such stretches. But to count as hyperbolic it has to be larger in size than ε₂ in both, and no such range is 0.05 eV wide. Within that stretch it comes nearest at 1.64 eV, where ε is −2.7 + 21i along a, 3.1 + 24i along b and 1.4 + 23i along c."]}, "run_times": {"this_property": ["r²SCAN single point with independent-particle optics (20 atoms, 144 k-points, 255 bands, k·p interpolation between the k-points): 71 s on 16 vCPUs (AMD EPYC)."]}}